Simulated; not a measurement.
{"formula": "Pb2O3", "space_group": "P2_1/c", "property": "lattice thermal conductivity", "of": {"temperature_K": 600}, "method": {"name": "the phonons' Boltzmann equation with three-phonon, four-phonon and isotope scattering, and wave-like tunnelling between branches, on forces from r²SCAN", "program": "The DFT code, phono3py 4.13 and FourPhonon 1.3, with our own scripts for the force constants", "known_error": "In our test of r²SCAN near 300 K on 7 crystals with such strongly damped phonons, it was typically a factor of 1.4 from the measured value, and mostly too low."}, "notes": ["The conductivity is a mean over directions, for the perfect lattice as it is at 0 K, whether or not that survives to this temperature.", "The force constants were fitted to the forces in 70 randomly displaced supercells, with Born charges found by perturbation theory with r²SCAN.", "The strongest bonds set the cubic forces' share, which says little of a loosely held atom.", "The carriers' medians are weighted by the heat that each mode carries, and that of the free path needn't be the product of the other two. These medians follow whichever modes still carry the heat, so more scattering can raise them.", "Branches are counted from the lowest at each wavevector.", "The phonons' mesh has 315 wavevectors, and a listed mode's share of the heat is that of all its equivalent wavevectors together. The modes nearest Γ also stand for the longer waves that the mesh misses, so their shares, and those of the lowest frequencies, depend on the mesh. The four-phonon rates are sampled at random, so the lifetime and share of a mode that is scattered mostly that way can be far off.", "Tunnelling between branches is in the conductivity, and is left out of the shares of the heat and of the medians.", "The grains' walls are taken to scatter every phonon. The values by axis within one grain have the bulk crystal's tunnelling.", "An element's sites are numbered in the order in which the structure lists them.", "Wavevectors q are in the reciprocal axes of the conventional cell.", "The vibrations are calculated without spin–orbit coupling, which can shift them with such heavy atoms.", "The remaining notes are on the crystal's structure and ground state.", "The gap in r²SCAN is typically 20 to 30% too narrow, by our tests."], "caution": "Some of these results are doubtful; see the notes after them.", "values": {"conductivity_W_per_m_K": 1.2, "conductivity_by_axis_W_per_m_K": {"a": 1.1, "b": 1.3, "c": 1.3}, "isotopically_pure_conductivity_W_per_m_K": 1.2, "conductivity_in_100_nm_grains_W_per_m_K": 1.1, "conductivity_by_axis_within_one_100_nm_grain_W_per_m_K": {"a": 1.0, "b": 1.2, "c": 1.2}, "frequency_below_which_heat_is_carried_in_100_nm_grains_cm-1": {"50%": 40, "90%": 333}, "percent_of_heat_by_the_lowest_three_branches_in_100_nm_grains": 56, "lattice_thermal_diffusivity_mm2_per_s": 0.49, "isochoric_heat_capacity_MJ_per_m3_K": 2.54, "heat_carriers": {"median_free_path_nm": 7.5, "median_speed_km_per_s": 1.6, "median_lifetime_ps": 4.4, "percent_of_heat_capacity_that_carries_half_the_heat": 0.88}, "frequency_below_which_heat_is_carried_cm-1": {"50%": 35, "90%": 282}, "percent_of_heat_by_frequency_cm-1": {"0 to 50": 64, "50 to 100": 17, "100 to 150": 4, "150 to 200": 2, "200 to 250": 1, "250 to 300": 1, "300 to 350": 2, "350 to 400": 3, "400 to 450": 3, "over 450": 3}, "percent_of_heat_by_branch": {"1": 22, "2": 24, "3": 16, "4": 3, "5": 1, "6": 1, "7 to 60": 33}, "modes_that_carry_the_most_heat": [{"branch": 3, "at": "q = (0, 1/9, 0)", "equivalent_wavevectors": 2, "frequency_cm-1": 25, "speed_km_per_s": 3.7, "lifetime_ps": 16, "percent_of_heat": 3.8}, {"branch": 3, "at": "q = (1/7, 0, 0)", "equivalent_wavevectors": 2, "frequency_cm-1": 24, "speed_km_per_s": 3.4, "lifetime_ps": 17, "percent_of_heat": 3.6}, {"branch": 2, "at": "q = (1/7, 1/9, 0)", "equivalent_wavevectors": 4, "frequency_cm-1": 20, "speed_km_per_s": 2.2, "lifetime_ps": 17, "percent_of_heat": 2.6}, {"branch": 2, "at": "q = (0, 0, 1/5)", "equivalent_wavevectors": 2, "frequency_cm-1": 20, "speed_km_per_s": 2.1, "lifetime_ps": 20, "percent_of_heat": 2.2}, {"branch": 3, "at": "q = (1/7, 1/9, 0)", "equivalent_wavevectors": 4, "frequency_cm-1": 33, "speed_km_per_s": 3.1, "lifetime_ps": 6.4, "percent_of_heat": 2.0}, {"branch": 1, "at": "q = (1/7, 0, −1/5)", "equivalent_wavevectors": 2, "frequency_cm-1": 16, "speed_km_per_s": 1.9, "lifetime_ps": 24, "percent_of_heat": 2.0}, {"branch": 2, "at": "q = (0, 1/9, 0)", "equivalent_wavevectors": 2, "frequency_cm-1": 14, "speed_km_per_s": 2.1, "lifetime_ps": 23, "percent_of_heat": 1.8}, {"branch": 2, "at": "q = (1/7, 0, −1/5)", "equivalent_wavevectors": 2, "frequency_cm-1": 18, "speed_km_per_s": 2.0, "lifetime_ps": 18, "percent_of_heat": 1.7}], "heat_capacity_weighted_anharmonic_linewidth_percent_of_frequency": 7.9, "cubic_forces_at_classical_thermal_displacements_percent_of_harmonic": 25, "four_phonon_percent_of_heat_carrying_phonons_scattering": 16, "tunnelling_percent_of_conductivity": 41}, "structure": {"cell": {"a": 7.601, "b": 5.673, "c": 7.879, "beta": 113.02}, "sites": [["Pb", "4e", 0.0871, 0.2457, 0.1165], ["Pb", "4e", 0.3876, 0.7423, 0.8499], ["O", "4e", 0.0629, 0.0697, 0.3584], ["O", "4e", 0.1907, 0.5899, 0.551], ["O", "4e", 0.3677, 0.1272, 0.7621]], "relaxed_in": "r²SCAN", "starting_structure": "a calculated one from the Materials Project"}, "ground_state": {"method": "r²SCAN", "program": "dft", "energy_above_hull_meV_per_atom": 9, "magnetic_order": "none"}, "notes_on_the_results": {"notes": ["The conductivity would be 12% higher without four-phonon scattering, and unchanged in the relaxation-time approximation.", "Our own correction for the longest sound waves, which phono3py's mesh samples poorly, gives 9% of the conductivity.", "Tunnelling isn't calculated again for the mean values without four-phonon scattering, with one isotope of each element and in grains, but is held at 0.50 W/(m K).", "By the fitted force constants, the lowest optical mode at Γ is 41 cm⁻¹, moving the atoms mostly along a, with 97% of its kinetic energy on Pb (80% on Pb2 and 16% on Pb1); and the lowest mode of the waves that double the cell, at q = (1/2, 0, 0), is 29 cm⁻¹, with 76% of its kinetic energy on Pb (55% on Pb1 and 22% on Pb2) and 24% on O (12% on O1). Under 40 cm⁻¹ the fit can be off by tens of cm⁻¹, and can hide a weak instability.", "At 600 K its phonons are strongly damped. Heat then also shifts their frequencies, which is left out, and can change the value by a third or more.", "A separate calculation of its harmonic spectrum, by frozen waves, found no imaginary mode at its own wavevectors.", "The remaining notes are on the crystal's structure and ground state.", "Learned potentials relaxed some other structures of this formula and put them higher, and DFT didn't calculate them, so one may still be lower."]}, "run_times": {"this_property": ["Drawing of randomly displaced supercells: 2 s on 4 vCPUs (AMD EPYC).", "r²SCAN single point, 74 runs: from 9 s (80 atoms, 4 k-points) to 53 s (100 atoms, 12 k-points) on 16 vCPUs, summing to 27 min.", "r²SCAN DFPT permittivity and Born charges with their ground state (20 atoms, 60 k-points, further k-points of its own for the field's response): 32 s on 16 vCPUs (AMD EPYC).", "phono3py and FourPhonon, phonon Boltzmann transport with three-phonon scattering and randomly sampled four-phonon processes, after a fit of force constants to given forces (20 atoms, 315 three-phonon q-points): 5.3 min on 16 vCPUs (AMD EPYC).", "Together these used 8.7 vCPU-hours."]}}